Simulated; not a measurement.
{"formula": "ScAsSe", "space_group": "Pnma", "property": "band gap", "method": {"name": "HSE06, without phonons or spin–orbit coupling, but for the values that name the coupling", "program": "dft"}, "notes": ["HSE06's band edges were sought on its k-mesh, at points where the ground state's bands lie at or near their edges, and where its own levels pointed to a narrower gap. So a place that symmetry doesn't fix is usually taken from those bands, and is only rough.", "Coordinates of k are in the reciprocal axes of the conventional cell."], "structure": {"cell": {"a": 6.941, "b": 3.717, "c": 9.21}, "sites": [["Sc", "4c", 0.2229, 0.25, 0.164], ["As", "4c", 0.1069, 0.25, 0.4592], ["Se", "4c", 0.076, 0.25, 0.8462]], "relaxed_in": "r²SCAN", "starting_structure": "a calculated one from the Alexandria database"}, "values": {"band_gap_eV": 0.42, "gap_type": "indirect", "valence_top_at": "near k = (0.34, 0, 0)", "conduction_bottom_at": "Γ", "least_direct_gap_eV": 1.07, "least_direct_gap_at": "near k = (0.23, 0, 0.07)", "band_gap_with_spin_orbit_eV": 0.41}, "ground_state": {"method": "r²SCAN", "program": "dft", "energy_above_hull_meV_per_atom": 87, "band_gap_eV": 0.19, "magnetic_order": "none"}, "notes_on_the_results": {"notes": ["The gap with spin–orbit coupling is HSE06's, less the 0.01 eV that the coupling takes from the gap in r²SCAN on this structure.", "The remaining notes are on the crystal's structure and ground state.", "Another structure of this formula, one built by analogy in space group P4/nmm, lies 24 meV per atom below the crystal."], "on_the_method": {"known_error": "In our tests on 27 semiconductors to which it gave under 1 eV, HSE06 missed the measured gap by 0.2 eV on average."}}, "run_times": {"this_property": ["HSE06 single point with band energies, 2 runs (12 atoms, 72 k-points): 38 s (bands at 1 k-point) and 46 s (bands at 6 k-points) on 16 vCPUs (AMD EPYC).", "r²SCAN+SOC single point with band energies (12 atoms, 60 k-points, with a search for the band edges over many further k-points): 23 s on 16 vCPUs (AMD EPYC).", "Together these used 29 vCPU-minutes.", "Of these, the runs added for a study of the band edges with spin–orbit coupling (methods run: r²SCAN+SOC) used 6.1 vCPU-minutes.", "A calculation may also rest on runs that weren't added for it."]}}